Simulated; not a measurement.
{"formula": "Pb2Hf3S8", "space_group": "C2/m", "property": "electric field gradients and quadrupole couplings", "method": {"name": "r²SCAN+rVV10", "program": "dft", "known_error": "In our tests on 74 crystals, 83 quadrupole couplings of various elements lay typically 10% from the measured ones, and within 25% four times in five, though small ones can be far off."}, "notes": ["The gradients are for atoms at rest. Vzz is the tensor's principal value of largest size. A coupling is the size of eQVzz/h, for the isotope's tabulated quadrupole moment Q (Stone, IAEA, INDC(NDS)-0833, 2021). A site's number counts its element's sites in the structure's order.", "Spin–orbit coupling is left out, which can move the gradients at and beside Pb and Hf. In our tests it moved some heavy elements' by next to nothing, and Bi's in Bi₂Se₃ by over half.", "We haven't compared a gradient at Pb with measurement, so the known error doesn't cover it."], "caution": "Some of these results are doubtful; see the notes after them.", "values": {"sites": {"Pb": {"Vzz_1e21_V_per_m2": -9.89, "asymmetry": 0.89}, "Hf1": {"Vzz_1e21_V_per_m2": 6.91, "asymmetry": 0.74, "isotope": "177Hf", "quadrupole_coupling_size_MHz": 563, "highest_NQR_line_MHz": 114}, "Hf2": {"Vzz_1e21_V_per_m2": 4.91, "asymmetry": 0.62, "isotope": "177Hf", "quadrupole_coupling_size_MHz": 400, "highest_NQR_line_MHz": 82.2}, "S1": {"Vzz_1e21_V_per_m2": -1.19, "asymmetry": 0.24, "Vzz_axis": "at 79° to its shortest bond (to Hf)", "isotope": "33S", "quadrupole_coupling_size_MHz": 2.0, "highest_NQR_line_MHz": 1.01}, "S2": {"Vzz_1e21_V_per_m2": -3.25, "asymmetry": 0.97, "Vzz_axis": "at 73° to its shortest bond (to Hf)", "isotope": "33S", "quadrupole_coupling_size_MHz": 5.45, "highest_NQR_line_MHz": 3.12}, "S3": {"Vzz_1e21_V_per_m2": 2.39, "asymmetry": 0.98, "isotope": "33S", "quadrupole_coupling_size_MHz": 4.01, "highest_NQR_line_MHz": 2.31}}}, "structure": {"cell": {"a": 14.112, "b": 7.431, "c": 6.471, "beta": 108.03}, "sites": [["Pb", "4i", 0.2682, 0, 0.8388], ["Hf", "2a", 0, 0, 0], ["Hf", "4h", 0, 0.2605, 0.5], ["S", "4i", 0.1033, 0, 0.3982], ["S", "4i", 0.3861, 0, 0.5456], ["S", "8j", 0.1064, 0.2353, 0.8965]], "relaxed_in": "r²SCAN+rVV10", "starting_structure": "a calculated one from the Alexandria database"}, "ground_state": {"method": "r²SCAN+rVV10", "program": "dft", "energy_above_hull_meV_per_atom": 39, "magnetic_order": "none"}, "notes_on_the_results": {"notes": ["By Löwdin's projections, S1's p orbital along the axis of Vzz holds 1.60 electrons, and the two across it 1.56 each on average; S2's p orbital along the axis of Vzz holds 1.64 electrons, and the two across it 1.53 each on average; S3's p orbital along the axis of Vzz holds 1.52 electrons, and the two across it 1.59 each on average. These counts move charge from anions to cations, so they compare only between sites with like neighbours, and to about 0.03 electron. In our tests an imbalance of under 0.2 electron followed the gradient poorly.", "Where the asymmetry is near 1, Vzz's sign and axis say little.", "The remaining notes are on the crystal's structure and ground state.", "Spin–orbit coupling narrows the gap in r²SCAN+rVV10 little, if at all. In our tests on such compounds of Pb, Bi or Po, that gap was typically 20 to 30% narrower than HSE06's, which may itself be too wide."]}, "run_times": {"this_property": ["r²SCAN+rVV10 single point with electric field gradients (13 atoms, 135 k-points): 10 s on 16 vCPUs (Intel Xeon).", "r²SCAN+rVV10 single point (13 atoms, 135 k-points): 32 s on 16 vCPUs (Intel Xeon).", "Together these used 11 vCPU-minutes."]}}